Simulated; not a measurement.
{"formula": "Sc4Bi2SbSe", "space_group": "P2/m", "property": "Bader charges", "method": {"name": "r²SCAN+rVV10, with Bader's analysis of the density", "program": "our DFT code", "known_error": "In our tests on over 100 crystals, our DFT code's and VASP's mean charges of an element differed by 0.01 e in the median, and by about 0.3 e at most, in perchlorates, where our DFT code's match a calculation with all the electrons."}, "notes": ["Sites are numbered by element in the order of the structure's list, and are given only where an element's atoms differ by 0.05 e or more.", "A Bader charge is not an oxidation state: in a salt it's usually smaller, and in an alloy it also counts how the atoms share the space.", "Our own script averages the atoms' charges, and gives any maximum of the density on a bond between two like atoms of a non-metal or metalloid to those atoms.", "Electrons between the atoms, as in an electride, count as an atom's unless the density has a maximum there.", "The values leave out spin–orbit coupling."], "structure": {"cell": {"a": 7.126, "b": 4.109, "c": 7.146, "beta": 109.3}, "sites": [["Sc", "2m", 0.2516, 0, 0.7387], ["Sc", "2n", 0.259, 0.5, 0.2636], ["Bi", "1a", 0, 0, 0], ["Bi", "1e", 0.5, 0.5, 0], ["Sb", "1f", 0, 0.5, 0.5], ["Se", "1g", 0.5, 0, 0.5]], "relaxed_in": "r²SCAN+rVV10", "starting_structure": "a calculated one from the Alexandria database"}, "values": {"mean_charges_e": {"Sc": 1.57, "Bi": -1.54, "Sb": -1.69, "Se": -1.5}, "charges_of_unlike_sites_e": {"Bi1": -1.51, "Bi2": -1.56}, "mean_basin_volumes_Å3": {"Sc": 12.3, "Bi": 39.1, "Sb": 37.9, "Se": 32.2}}, "ground_state": {"method": "r²SCAN+rVV10", "program": "our DFT code", "energy_above_hull_meV_per_atom": 34, "magnetic_order": "none"}, "run_times": {"this_property": ["Our DFT code, r²SCAN+rVV10 single point with Bader charges (8 atoms, 420 k-points): 16 s on 16 vCPUs (AMD EPYC)."]}}